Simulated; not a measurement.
{"formula": "WPt3Zn2", "space_group": "P4/mmm", "property": "Bader charges", "method": {"name": "r²SCAN, with Bader's analysis of the density", "program": "our DFT code", "known_error": "In our tests on over 100 crystals, our DFT code's and VASP's mean charges of an element differed by 0.01 e in the median, and by about 0.3 e at most, in perchlorates, where our DFT code's match a calculation with all the electrons."}, "notes": ["Sites are numbered by element in the order of the structure's list, and are given only where an element's atoms differ by 0.05 e or more.", "A Bader charge is not an oxidation state: in a salt it's usually smaller, and in an alloy it also counts how the atoms share the space.", "Our own script averages the atoms' charges, and gives any maximum of the density on a bond between two like atoms of a non-metal or metalloid to those atoms.", "Electrons between the atoms, as in an electride, count as an atom's unless the density has a maximum there.", "The values leave out spin–orbit coupling."], "structure": {"cell": {"a": 2.789, "c": 11.241}, "sites": [["W", "1a", 0, 0, 0], ["Pt", "1d", 0.5, 0.5, 0.5], ["Pt", "2h", 0.5, 0.5, 0.1717], ["Zn", "2g", 0, 0, 0.34]], "relaxed_in": "r²SCAN", "starting_structure": "a calculated one from the Alexandria database"}, "values": {"mean_charges_e": {"W": 0.99, "Pt": -0.73, "Zn": 0.61}, "charges_of_unlike_sites_e": {"Pt1": -0.67, "Pt2": -0.77}, "mean_basin_volumes_Å3": {"W": 13.2, "Pt": 17.7, "Zn": 10.5}}, "ground_state": {"method": "r²SCAN", "program": "our DFT code", "energy_above_hull_meV_per_atom": 26, "magnetic_order": "none"}, "run_times": {"this_property": ["Our DFT code, r²SCAN single point with Bader charges (6 atoms, 972 k-points): 12 s on 4 vCPUs (AMD EPYC)."]}}